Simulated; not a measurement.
{"formula": "Sr3As4", "space_group": "Fdd2", "property": "Bader charges", "method": {"name": "r²SCAN+rVV10, with Bader's analysis of the density", "program": "our DFT code", "known_error": "In our tests on over 100 crystals, our DFT code's and VASP's mean charges of an element differed by 0.01 e in the median, and by about 0.3 e at most, in perchlorates, where our DFT code's match a calculation with all the electrons."}, "notes": ["Sites are numbered by element in the order of the structure's list, and are given only where an element's atoms differ by 0.05 e or more.", "A Bader charge is not an oxidation state: in a salt it's usually smaller, and in an alloy it also counts how the atoms share the space.", "Our own script averages the atoms' charges, and gives any maximum of the density on a bond between two like atoms of a non-metal or metalloid to those atoms."], "caution": "The crystal's structure or ground state is in some doubt; see the notes after the results.", "structure": {"cell": {"a": 14.843, "b": 17.858, "c": 5.976}, "sites": [["Sr", "8a", 0, 0, 0], ["Sr", "16b", 0.002, 0.1672, 0.4744], ["As", "16b", 0.0859, 0.3298, 0.4813], ["As", "16b", 0.0858, 0.4978, 0.0012]], "relaxed_in": "r²SCAN+rVV10", "starting_structure": "a measured one from the Crystallography Open Database"}, "values": {"mean_charges_e": {"Sr": 1.42, "As": -1.06}, "charges_of_unlike_sites_e": {"As1": -1.28, "As2": -0.85}, "mean_basin_volumes_Å3": {"Sr": 20.0, "As": 34.5}}, "ground_state": {"method": "r²SCAN+rVV10", "program": "our DFT code", "energy_above_hull_meV_per_atom": 0, "magnetic_order": "none"}, "notes_on_the_results": {"notes": ["The remaining notes are on the crystal's structure and ground state.", "At its size, the gap in r²SCAN+rVV10 is typically 20 to 40% too narrow, by our tests, and can be under half the real one."]}, "run_times": {"this_property": ["Our DFT code, r²SCAN+rVV10 single point with Bader charges (14 atoms, 160 k-points): 39 s on 16 vCPUs (AMD EPYC)."]}}